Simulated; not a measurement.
{"formula": "SnAsSe4", "space_group": "C2/m", "property": "plasma frequency and Fermi velocity", "method": {"name": "r²SCAN+rVV10", "program": "The DFT code and BoltzTraP2 26.3.1", "known_error": "In our tests on 28 metals, its plasma frequencies missed the measured ones by 13% in the median and were mostly too high, most of all in the magnets Fe and FeSn, at 1.7 and 2.6 times the measured."}, "notes": ["BoltzTraP2 interpolated the bands from 403 irreducible k-points. The sums over the Fermi surface are at 300 K, without spin–orbit coupling. The plasma frequency is Drude's, unscreened. All electrons are taken to have one mean free path λ, which isn't calculated. Correlations that make electrons heavier are left out."], "structure": {"cell": {"a": 13.783, "b": 3.708, "c": 6.508, "beta": 117.01}, "sites": [["Sn", "2a", 0, 0, 0], ["As", "2d", 0, 0.5, 0.5], ["Se", "4i", 0.1283, 0, 0.4645], ["Se", "4i", 0.3721, 0, 0.0494]], "relaxed_in": "r²SCAN+rVV10", "starting_structure": "a calculated one from the Alexandria database"}, "values": {"plasma_frequency_eV": 2.63, "rms_fermi_velocity_1e5_m_per_s": 4.07, "resistivity_times_mean_free_path_1e-16_ohm_m2": 30.9, "lowest_plasma_frequency_eV": 1.4, "highest_plasma_frequency_eV": 3.56, "resistivity_times_mean_free_path_along_best_axis_1e-16_ohm_m2": 18.7, "resistivity_times_mean_free_path_along_worst_axis_1e-16_ohm_m2": 81.8}, "ground_state": {"method": "r²SCAN+rVV10", "program": "dft", "energy_above_hull_meV_per_atom": 83, "magnetic_order": "none"}, "notes_on_the_results": {"notes": ["The plasma frequency is 3.56 eV along b, 2.47 at 15° from a and 1.40 at 15° from the normal to the ab plane, with a root mean square of 2.63. On their own k-mesh, these sums have 0.39 states per eV and atom at the Fermi level.", "The resistivity times λ is 18.7 × 10⁻¹⁶ Ω m² along b, 31.7 at 15° from a and 81.8 at 15° from the normal to the ab plane, with a harmonic mean of 30.9."]}, "run_times": {"this_property": ["r²SCAN+rVV10 single point with band energies, 3 runs (6 atoms, 288 k-points): from 7 s (bands at 403 k-points) to 25 s (bands at 146 k-points) on 16 vCPUs, summing to 45 s.", "BoltzTraP2, band interpolation and Boltzmann transport, 2 runs (6 atoms): 3 s (2 bands, 146 irreducible k-points) and 3 s (3 bands, 403 irreducible k-points) on 4 vCPUs (AMD EPYC).", "Together these used 12 vCPU-minutes."]}}